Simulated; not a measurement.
{"formula": "LaV3O9", "space_group": "C222_1", "property": "elastic stiffness", "method": {"name": "r²SCAN, from the stresses under strains of about 1% with the atoms relaxed, at 0 K", "program": "dft", "known_error": "In our tests of r²SCAN on semiconductors and insulators without moments, the bulk modulus was typically 6% from the measured one (167 crystals), and the shear modulus 4%, mostly too high (57)."}, "notes": ["The constants are the independent ones, in Voigt's notation, with x along a and y in the plane of a and b.", "The first three moduli are a polycrystal's, as Hill's means of Reuss's and Voigt's bounds, and they give the sound speeds and the Debye temperature. The hydrostatic bulk modulus is a single crystal's, in the limit of zero pressure. The minimum conductivity is Cahill's estimate of what vibrations alone would carry in the same solid fully disordered, at high temperature, and isn't the crystal's.", "An elastically stable crystal can still have unstable vibrations.", "The remaining notes are on the crystal's structure and ground state.", "In our tests on thirteen oxides of pentavalent V, the gap in r²SCAN was from 13% narrower than the measured one to 30% wider, and more often wider."], "caution": "Some of these results are doubtful; see the notes after them.", "values": {"bulk_modulus_GPa": 39.3, "shear_modulus_GPa": 19.4, "young_modulus_GPa": 49.9, "poisson_ratio": 0.29, "elastically_stable": true, "elastic_constants_GPa": {"C11": 117, "C12": 41.8, "C13": 12.7, "C22": 75.7, "C23": 3.3, "C33": 69.8, "C44": 8.1, "C55": 13.1, "C66": 23.4}, "density_g_per_cm3": 3.44, "hydrostatic_bulk_modulus_GPa": 36.6, "bulk_modulus_bounds_GPa": [36.6, 42.0], "shear_modulus_bounds_GPa": [16.2, 22.6], "universal_anisotropy_index": 2.1, "bulk_over_shear_modulus": 2.03, "young_moduli_along_x_y_z_GPa": [92.0, 60.7, 68.4], "linear_compressibilities_along_x_y_z_per_TPa": [3.24, 10.8, 13.2], "longitudinal_sound_speed_km_per_s": 4.35, "transverse_sound_speed_km_per_s": 2.37, "mean_sound_speed_km_per_s": 2.65, "debye_temperature_K": 312, "minimum_lattice_thermal_conductivity_W_per_m_K": 0.79}, "structure": {"cell": {"a": 9.054, "b": 11.967, "c": 7.758}, "sites": [["La", "4a", 0.1125, 0, 0], ["V", "4a", 0.7482, 0, 0], ["V", "8c", 0.02, 0.3226, 0.4645], ["O", "4b", 0, 0.3672, 0.25], ["O", "8c", 0.0053, 0.186, 0.4776], ["O", "8c", 0.1349, 0.3883, 0.9361], ["O", "8c", 0.1414, 0.0221, 0.6696], ["O", "8c", 0.1799, 0.3704, 0.537]], "relaxed_in": "r²SCAN", "starting_structure": "a calculated one from the Alexandria database"}, "ground_state": {"method": "r²SCAN", "program": "dft", "energy_above_hull_meV_per_atom": 34, "magnetic_order": "none"}, "notes_on_the_results": {"notes": ["The crystal is so anisotropic that its polycrystal's shear modulus, and what follows from that, is only a rough guide.", "The remaining notes are on the crystal's structure and ground state.", "Another structure of this formula, one from the Materials Project in space group P2_1/m, lies 19 meV per atom below the crystal."]}, "run_times": {"this_property": ["r²SCAN relaxation in a fixed cell for the elastic constants, 7 runs (26 atoms, 48 k-points): from 15 s (2 steps) to 51 s (9 steps) on 16 vCPUs (AMD EPYC), summing to 4.6 min."]}}